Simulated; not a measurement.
{"property": "capture of carriers at a defect's level", "host": "wurtzite AlN", "formula": "AlN", "space_group": "P6_3mc", "defect": "Cr on a site of Al", "symbol": "Cr_Al", "level": "(0/-1)", "series": ["Capture at the levels of Cr_Al in wurtzite AlN", "Capture at the (0/-1) level of Cr_Al in wurtzite AlN, alone and with a neighbouring defect", "Capture at the (0/-1) level of defects on a site of Al in wurtzite AlN", "Capture at the (0/-1) level of Cr on a cation's site, in several hosts"], "method": "Every value is calculated by DFT, and not measured, in our plane-wave PAW DFT code. Each is under its method's name: the screened hybrid HSE06; DD-r²SCAN, which is r²SCAN with a share of 1/ε∞ = 0.236 of unscreened exact exchange; the middle-range hybrid HISS; or plain r²SCAN, whose gap is too narrow. The cell has 160 sites, on r²SCAN's lattice, with one mean-value k-point and smooth cutoffs centred on 480 eV (HSE06 and HISS) and 510 eV (DD-r²SCAN and r²SCAN). Each charge's start came from a search of many sites, shapes and spins in r²SCAN and HSE06. HSE06 relaxed those starts. To find two states that a downhill path joins, one charge's structure is then given the other charge and relaxed. Each method relaxed both states at those spins, and followed each along the line through the minima, with closed shells kept unpolarised. Lower electronic states were searched for at both minima's structures, and not at the other points. The points take a looser SCF tolerance than the default, which moved a test's energy by under 0.2 meV. Where the carrier leaves its orbital on the defect, the difference of the two curves is extended as a straight line. Levels have Kumagai and Oba's correction (Phys. Rev. B 89, 195205), and count from that method's own band edges. The ions beyond the cell are added, as a second vibration that a point charge displaces, to the relaxation energies, Huang–Rhys factors, light, barriers and cross-sections. Cross-sections follow Alkauskas, Yan and Van de Walle (Phys. Rev. B 90, 075202), on each method's anharmonic curves. All take HSE06's electron–phonon coupling with the bands within 26 meV of the edge, uncorrected for the cell's charge, and a point charge's Sommerfeld factor at HSE06's harmonic mean mass. That analysis is by our own code. There is no spin–orbit coupling, dispersion term, vibrational entropy or narrowing of the gap by vibrations.", "lab_check": {"result": "This kind missed most of the marks that were set before it was compared with measurements. Only its levels passed. The figures are HSE06's, mostly for Si, Ge and GaN, and no gate oxide or silicon nitride was checked.", "levels": "Passed in HSE06 and DD-r²SCAN, and missed in the other two. 55 of 57 were found, and missed by 0.13 eV on average (10% of the gap), and by up to 0.67. DD-r²SCAN's missed by 0.13, HISS's by 0.18 and r²SCAN's by 0.28. Differences within a host missed by 0.14 eV, which is 90% of their mean size, though those over 0.2 eV had the right sign in 93% of pairs. The only three in oxides (Ga₂O₃ and ZnO) were all about 0.4 eV too shallow (34 to 71% of their depth). HSE06's gaps of GaN and AlN are 8% too narrow, and the other hybrids' 5 to 16% too wide. Oxides' gaps may be further off.", "relaxation_energies": "Missed. 20 were too large by 0.17 eV on average (53% of the measured mean), as an offset and not a factor, and the other hybrids' were larger still. In GaN about 0.07 eV of that comes from how the measured ones are defined. Changes within a host were good to 28%, and those over 0.1 eV had the right sign in 96% of pairs. Ten phonon energies were 37% too low, largely as they leave out the ions beyond the cell.", "light": "Missed. All 16 energies were too low, by 0.45 eV on average (17%; DD-r²SCAN's missed by 12% and HISS's by 11%) and by up to 1.3 in ZnO, though changes over 0.2 eV within a host all had the right sign. Ten widths in GaN were within 11% on average, but their order was unreliable.", "cross_sections": "Missed badly. 30 of 44 got a value. The 16 that release under three times their relaxation energy were off by a median factor of 10, and by up to 10⁵. The other 14 were off by a median factor of about 6,000, and by up to 10¹⁰ or more, nearly all too low, as were all 7 at attractive centres.", "barriers": "Missed. The cross-sections' own had a value for only 11, which missed by 0.02 eV on average, or as much as their size. Of the 16 classical barriers on the curves, 8 were under 0.1 eV, and the rest were 0.12 to 2.3 eV. So a high barrier or a small cross-section here doesn't show that the real capture is slow."}, "known_error": "A random sample, of 69 levels of 25 defects, was repeated in HSE06 in a cell about twice as large, at one k-point. In gaps over 2 eV the levels moved by 0.3% of the gap on average, the relaxation energies by 1.5% of their mean and the barriers by 5% of theirs. In narrower gaps those were 1.3%, 7% and 27%, the last mostly in a few cases. Cross-sections typically moved under twofold, but at worst by over 10⁵ (in Ge). By the later, fuller set of those repeats, about one in nine distances between the minima, and one in seven Huang–Rhys factors, moved by 10% or more. Searching 26 crossings in all coordinates changed their barriers by about 20% of their mean, and lowered 5 by over 0.1 eV. In a small cell, VASP's HSE06 repeated 172 sums of the two relaxation energies to 0.3% of their mean in the wider gaps, and to 0.5% in the narrower. In one more it ended in another electronic state, and was 55% higher. A barrier that rests on an extended curve is rough. Searching 47 defects again, with three times the random moves, found a state that was over 0.1 eV lower at 5 of their 154 stable charges (3%), all in oxides.", "definitions": "Q is the mass-weighted distance along the straight line from the higher charge's minimum (x = 0) to the lower's (x = 1). A charge's relaxation energy is its energy at the other's structure above its own minimum. Its phonon energy is from the cell's curvature along Q about that minimum, and its Huang–Rhys factor counts the phonons in its relaxation. A barrier on the curves is the least classical energy at which the two states meet, with the carrier at its band's edge. Tunnelling or a crossing off the line can make a real activation energy far lower, and a repulsive centre's field adds to it. Marcus's is (released − λ)²/4λ, for the mean relaxation energy λ, where the two are within twofold. A capture is inverted if it releases more than the final charge's relaxation energy. Light's energies are vertical ones, between the level and that band's edge. They're given where they lie in the gap and both charges keep the carrier on the defect, and don't show that it glows. A width is at half height, for a Gaussian. It takes one vibration along the line for all those in the cell, and so is narrower than they would give wherever soft and stiff ones both take part. A cross-section is for direct capture by many phonons alone, into one final structure, and is the coefficient over √(3kT/m), with the density-of-states mass. It leaves out capture through excited or hydrogen-like states, other vibrations, Auger capture and light, so a real one can be far larger. The carrier is taken to be in its band, though many oxides trap holes by themselves. A host's atom between the sites, with an empty site beside it, has sometimes just swung aside by about 1 Å, with its bonds whole. A small v is a vacancy.", "band_gap_eV": {"HSE06": 5.59, "DD-r²SCAN": 6.65, "HISS": 6.62, "r²SCAN": 4.91}, "level_above_valence_band_eV": {"HSE06": 3.59, "DD-r²SCAN": 4.05, "HISS": 3.86, "r²SCAN": 3.29}, "distance_between_the_minima_u½Å": {"HSE06": 1.03, "DD-r²SCAN": 1.08, "HISS": 1.07, "r²SCAN": 1.0}, "longest_move_of_an_atom_Å": {"HSE06": 0.13, "DD-r²SCAN": 0.13, "HISS": 0.14, "r²SCAN": 0.12}, "part_of_each_relaxation_energy_from_ions_beyond_the_cell_eV": 0.2, "states": [{"charge": 0, "net_spin_μB": 3, "structure_in_HSE06": "One Cr lies on a 4-fold site of Al, with 4 N at 1.95 to 1.97 Å.", "relaxation_energy_eV": {"HSE06": 0.81, "DD-r²SCAN": 0.86, "HISS": 0.91, "r²SCAN": 0.74}, "phonon_energy_meV": {"HSE06": 72, "DD-r²SCAN": 72, "HISS": 75, "r²SCAN": 70}, "Huang_Rhys_factor": {"HSE06": 10.0, "DD-r²SCAN": 11.0, "HISS": 11.0, "r²SCAN": 9.6}}, {"charge": -1, "net_spin_μB": 4, "structure_in_HSE06": "One Cr lies on a 4-fold site of Al, with 4 N at 2.03 to 2.07 Å.", "relaxation_energy_eV": {"HSE06": 0.81, "DD-r²SCAN": 0.86, "HISS": 0.91, "r²SCAN": 0.74}, "phonon_energy_meV": {"HSE06": 67, "DD-r²SCAN": 67, "HISS": 70, "r²SCAN": 66}, "Huang_Rhys_factor": {"HSE06": 11.0, "DD-r²SCAN": 12.0, "HISS": 12.0, "r²SCAN": 9.9}}], "electron_capture": {"reaction": "Cr_Al(0) + e⁻ → Cr_Al(-1)", "centre": "neutral", "energy_released_eV": {"HSE06": 2.0, "DD-r²SCAN": 2.6, "HISS": 2.76, "r²SCAN": 1.62}, "Marcus's_barrier_eV": {"HSE06": 0.44, "DD-r²SCAN": 0.87, "HISS": 0.94, "r²SCAN": 0.26}, "emitted_light_eV": {"HSE06": 1.19, "DD-r²SCAN": 1.74, "HISS": 1.85, "r²SCAN": 0.88}, "its_width_at_0_K_eV": {"HSE06": 0.6, "DD-r²SCAN": 0.62, "HISS": 0.64, "r²SCAN": 0.57}, "absorbed_light_that_frees_the_carrier_eV": {"HSE06": 2.82, "DD-r²SCAN": 3.46, "HISS": 3.67, "r²SCAN": 2.36}, "direct_multiphonon_cross_section_at_300_K_cm²": {"HSE06": 3.7e-20, "DD-r²SCAN": 1.1e-22, "HISS": 5.5e-23, "r²SCAN": 4.9e-19}, "its_range_among_the_hybrids_in_decades": 2.8, "in_HSE06": {"coupling_eV_per_u½Å": 0.0053, "coupling_taken_at": "Cr_Al(-1)", "Sommerfeld_factor_at_300_K": 1.0, "coefficient_at_300_K_cm³_per_s": 7.9e-13, "cross_section_cm²": {"150 K": 3.7e-20, "450 K": 5.7e-20}, "its_activation_energy_near_300_K_eV": 0.02}}, "hole_capture": {"reaction": "Cr_Al(-1) + h⁺ → Cr_Al(0)", "centre": "attractive", "energy_released_eV": {"HSE06": 3.59, "DD-r²SCAN": 4.05, "HISS": 3.86, "r²SCAN": 3.29}, "barrier_rests_on_an_extended_curve_in": "HSE06, DD-r²SCAN, HISS and r²SCAN", "barrier_on_the_curves_eV": {"DD-r²SCAN": "over 2.5"}, "Marcus's_barrier_eV": {"HSE06": 2.39, "DD-r²SCAN": "over 2.5", "HISS": 2.39, "r²SCAN": 2.2}, "emitted_light_eV": {"HSE06": 2.78, "DD-r²SCAN": 3.19, "HISS": 2.95, "r²SCAN": 2.55}, "its_width_at_0_K_eV": {"HSE06": 0.59, "DD-r²SCAN": 0.6, "HISS": 0.63, "r²SCAN": 0.56}, "absorbed_light_that_frees_the_carrier_eV": {"HSE06": 4.4, "DD-r²SCAN": 4.91, "HISS": 4.77, "r²SCAN": 4.03}, "doubts_on_the_cross_section": "In HSE06 the capture releases over three times its relaxation energy, where one vibration gives far too little, and other routes usually take over. The coupling along the line is very weak, as it is where symmetry forbids it, so other vibrations, or a band just past the edge, may carry the capture. An attractive centre often captures much faster through its hydrogen-like states.", "direct_multiphonon_cross_section_at_300_K_cm²": {"HSE06": "under 1e-24", "DD-r²SCAN": "under 1e-24", "HISS": "under 1e-24", "r²SCAN": "under 1e-24"}, "in_HSE06": {"coupling_eV_per_u½Å": 0.0018, "coupling_taken_at": "Cr_Al(0)", "Sommerfeld_factor_at_300_K": 16.0}}, "agreement_between_methods": {"the_level_lies": {"in the gap's upper half": "HSE06, DD-r²SCAN, HISS and r²SCAN"}, "the_lower_barrier_on_the_curves_is": {"the electron's": "HSE06, DD-r²SCAN, HISS and r²SCAN"}, "the_electron's_capture_is": {"inverted": "HSE06, DD-r²SCAN, HISS and r²SCAN"}, "the_hole's_capture_is": {"inverted": "HSE06, DD-r²SCAN, HISS and r²SCAN"}, "range_of_λ_among_the_hybrids_as_percent_of_its_mean": 12}, "atoms_in_HSE06": {"orbital_that_takes_the_carrier": "By Löwdin's projections at x = 0.5 and one k-point, which can make like atoms differ, it has 66% on Cr1 (mostly d), 10% on N1 (mostly p) and 6% on N2 (mostly p), and 1% on the half of the atoms that is furthest from the defect.", "bonds_and_near_distances_that_change_most_Å_from_0_to_-1": ["N1–Cr1 1.946 → 2.073", "N2–Cr1 1.963 → 2.071", "N4–Cr1 1.974 → 2.070", "N3–Cr1 1.969 → 2.027", "N2–Al1 1.884 → 1.831", "N1–Al2 1.883 → 1.831"], "columns": "atom | place at x = 0, in Å from the defect's middle | move to x = 1, in Å | moments at x = 0 and 1, in μB | Bader charges likewise", "nearest_atoms": ["Cr1 | 0.00 0.00 0.00 | -0.02 -0.01 0.06 | 2.67 3.40 | 1.64 1.31", "N1 | -1.61 -0.94 -0.54 | -0.11 -0.06 -0.03 | 0.03 0.06 | -2.25 -2.38", "N2 | 1.61 -0.99 -0.54 | 0.08 -0.01 -0.04 | 0.04 0.06 | -2.29 -2.38", "N3 | -0.01 -0.01 1.97 | -0.01 -0.01 0.12 | 0.03 0.05 | -2.25 -2.34", "N4 | -0.04 1.90 -0.54 | 0.03 0.06 -0.03 | 0.05 0.06 | -2.31 -2.38", "Al1 | 3.11 -0.03 0.07 | -0.01 0.00 -0.01 | 0.01 0.03 | 2.48 2.48", "Al2 | -3.13 -0.01 0.07 | 0.00 -0.01 0.00 | 0.01 0.03 | 2.48 2.48"]}, "curves_in_HSE06": {"columns": "x | Q in u½Å | the cell's energy in eV above its own minimum, of Cr_Al(0) | of Cr_Al(-1). Brackets mark a point that the curve leaves out, as one charge's electrons are changing their state there or before it, and a dash one that wasn't obtained.", "points": ["-1.86 | -1.92 | 2.612 | (5.250)", "-1.39 | -1.44 | 1.412 | 3.652", "-0.93 | -0.96 | 0.612 | 2.349", "-0.47 | -0.48 | 0.149 | 1.331", "0.00 | 0.00 | 0.000 | 0.607", "0.25 | 0.26 | 0.041 | 0.337", "0.50 | 0.52 | 0.160 | 0.148", "0.75 | 0.77 | 0.353 | 0.037", "1.00 | 1.03 | 0.615 | 0.000", "1.49 | 1.54 | (1.285) | 0.134", "2.04 | 2.11 | – | 0.588", "2.62 | 2.71 | – | 1.385", "3.25 | 3.36 | – | 2.582"]}, "host_crystal": {"primitive_cell_Å": ["3.1071 0.0000 0.0000", "-1.5536 2.6908 0.0000", "0.0000 0.0000 4.9789"], "supercell_matrix": [[-4, 0, 0], [1, -2, 2], [2, 5, 0]], "nearest_image_Å": 12.4, "means_over_directions_in_r²SCAN": {"optical_permittivity": 4.24, "static_permittivity": 8.23, "mean_longitudinal_optical_phonon_meV": 113}, "masses_of_one_band_and_valley_in_HSE06": {"electron": {"density_of_states": 0.3, "harmonic_mean": 0.3}, "hole": {"density_of_states": 1.6, "harmonic_mean": 0.64}}}, "run_times": ["HSE06 relaxation and search for lower electronic states in our DFT code, 3 runs (160 atoms): 30 to 38 s each on one H100.", "HSE06 in our DFT code: both charges' relaxations, the points of both curves, and the searches for lower electronic states (160 atoms): 256 s on one H100.", "HSE06 relaxation of the perfect supercell, and band edges in the primitive cell, in our DFT code (160 atoms): 16 s on one H200.", "HSE06 electron–phonon couplings with the band edges in our DFT code (160 atoms): 126 s on one H100.", "DD-r²SCAN in our DFT code: both charges' relaxations, the points of both curves, and the searches for lower electronic states (160 atoms): 268 s on one H100.", "DD-r²SCAN relaxation of the perfect supercell, and band edges in the primitive cell, in our DFT code (160 atoms): 17 s on one H200.", "HISS in our DFT code: both charges' relaxations, the points of both curves, and the searches for lower electronic states (160 atoms): 398 s on one H100.", "HISS relaxation of the perfect supercell, and band edges in the primitive cell, in our DFT code (160 atoms): 34 s on one H200.", "r²SCAN in our DFT code: both charges' relaxations, the points of both curves, and the searches for lower electronic states (160 atoms): 925 s on 32 vCPUs (AMD EPYC 9755).", "r²SCAN relaxation of the perfect supercell, and band edges in the primitive cell, in our DFT code (160 atoms): 12 s on one H200."]}